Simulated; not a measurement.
{"what": "The passage of one Sr atom through graphene with a six-atom hole (one ring).", "series": ["Metals through graphene with a six-atom hole (one ring) (the metal changes)", "Sr through openings in graphene (the opening changes)", "Sr through sheets with a six-atom hole (one ring) (the sheet changes)"], "method": "Plane-wave PAW DFT in our DFT code, with a smooth cutoff about 390 eV, Gaussian smearing of 0.05 eV, a dipole correction and a search for lower electronic states at each minimum and top. Structures, and every value that names no other method, are from r²SCAN+rVV10 on a shifted 2×2 k-mesh, at its own lattice constant. The values of HSE06+rVV10, rev-vdW-DF2, RPBE are single points at those structures, and not their own minima or saddles. HSE06's rVV10 has our DFT code's own fitted damping. RPBE has no dispersion. Each value under energies includes the change that r²SCAN+rVV10 gave on a shifted 4×4 k-mesh. The periodic cell is neutral, with one guest, and the sheet free-standing, with no substrate, metal film or field. Energies are static, with no zero-point or thermal terms, and with collinear spin and no spin–orbit coupling.", "search": "The learned potential PET-MAD-S 1.6 proposed the structures: it dropped the atom on up to ten spots of each face (or of one, where they're alike) and put it at 16 random places in the sheet, all within 3.4 Å of the defect's middle. The minima and tops given here were then relaxed in r²SCAN+rVV10, with every atom free and the cell fixed, the tops by a climbing elastic band. The atom was also dropped into the widest channel in r²SCAN+rVV10 itself. The path is the lowest over all those hops, which may be joined through copies by symmetry. Hops that looked far lower than the highest weren't climbed. No path was tried on which the atom stays behind in place of one of the sheet's, so a lower route may exist.", "lab_check": "The barriers are unchecked, as we found no measured one for a metal's passage through a known opening. Against related measurements, mostly on supported sheets or bulk crystals, r²SCAN+rVV10 missed two of our marks. Taking a top under the free atom's energy plus 0.3 eV as passable, it gave 4 of 5 reported outcomes (3 of them inferred with DFT's help), but not the only one that was blocked, Au at bilayer silica. For K on graphene it gave a binding 46% (0.46 eV) stronger, and a height just over 7% lower, than those on graphite, against marks of 25% and 7%. It met our marks on 6 bond lengths in graphene's holes (1.2% off on average; 4 are EXAFS fits of N-doped carbon powders) and on adatoms' sites and magnetism (5 of 6 right, but not Co's site).", "known_errors": "The search can miss a lower path or minimum. A second one, with other random starts and twice the effort, moved 5 of 58 random cases' barriers by over 0.1 eV: one down by 0.4 eV (53%), and four up by 8 to 14%. Another learned potential led DFT to a barrier over 0.1 eV lower in 2 of 27 (by 4 to 5%), and to such a deeper minimum in 1 of 28 (by 7% of its binding). Cells about twice as large moved 10 barriers by 0.05 eV on average (1.5% of their mean, but 45% of the smallest), and their binding energies by up to 7%, though the cases that depend most on the k-mesh weren't among them. In 4 cases VASP, on the same structures, differed by up to 0.02 eV in the barrier (at most 8%) and up to 0.13 eV in the binding energy (29% of that one).", "definitions": "A minimum counts if the guest has pulled none of the sheet's atoms from its place and lies within 4.2 Å of the defect's axis, or else only where no other was found. A landing is the lowest such one that an atom dropped from that side relaxed into, which can lie within the sheet, or at which the proposed paths stopped at over 0.5 Å from the middle on that side, if the way from there has the same top. A barrier is the path's top over that landing, so it leaves out the energy to get away again afterwards. The binding energy is the free atom's and the empty sheet's, less that of the deepest minimum that counts, which needn't lie on the path. A height is over the sheet's middle plane, as that lies about the atom. The solid metal is fcc Sr.", "empty_sheet": {"cell": "C66", "unstrained_lattice_constant_A": 2.455, "faces_are_alike": true, "widest_straight_channel_radius_to_the_nuclei_A": 2.92, "buckling_A": 0.0, "cell_moment_muB": {"r²SCAN+rVV10": 0.0, "HSE06+rVV10": 0.0, "rev-vdW-DF2": 0.0, "RPBE": 0.0}, "work_function_of_the_upper_face_eV": 4.36, "about": "This is the lowest form that was found from starts near the plain cut. One whose atoms have hopped to other sites could be lower.", "largest_move_as_the_opening_relaxed_A": 0.09}, "free_atom_moment_muB": {"r²SCAN+rVV10": 0.0, "HSE06+rVV10": 0.0, "rev-vdW-DF2": 0.0, "RPBE": 0.0}, "outcome": "From above the atom relaxes as far as it does from below, so no barrier was found on the way in. What holds it back is the depth of its minimum. In r²SCAN+rVV10 the opening holds the atom 5.2 eV more tightly than the perfect sheet does, so getting away costs more than passing.", "energies": {"barrier_from_above_eV": {"r²SCAN+rVV10": 0.0}, "binding_energy_eV": {"r²SCAN+rVV10": 6.49, "HSE06+rVV10": 6.44, "rev-vdW-DF2": 6.78, "RPBE": 6.12}, "deepest_minimum_over_the_solid_metal_eV": {"r²SCAN+rVV10": -4.51}, "deepest_minimum_over_an_adatom_on_the_perfect_sheet_eV": {"r²SCAN+rVV10": -5.24, "HSE06+rVV10": -5.42, "rev-vdW-DF2": -5.85, "RPBE": -5.76}}, "agreement": {"binding_energy": "The 4 functionals span 0.66 eV (10% of r²SCAN+rVV10's value), and agree on the sign."}, "landing_from_above": {"height_A": -0.0, "nearest_neighbours_A": {"C": [2.76, 2.79, 2.79, 2.92, 2.92, 2.93]}, "guest_hirshfeld_moment_muB": 0.07, "guest_bader_charge_e": 1.57, "largest_move_of_a_sheet_atom_A": 0.14, "cell_moment_muB": {"r²SCAN+rVV10": 1.04, "HSE06+rVV10": 1.0, "rev-vdW-DF2": 1.26, "RPBE": 1.23}, "work_function_of_the_upper_face_eV": 4.8}, "structures": {"about": "Cartesian positions in Å, from r²SCAN+rVV10, of the guest and of 24 of the sheet's atoms about its way.", "cell": [[14.728, 0.0, 0.0], [-7.364, 12.755, 0.0], [0.0, 0.0, 14.0]], "empty": ["C -1.22 3.55 0.00", "C 0.00 2.92 0.00", "C -1.23 4.97 0.00", "C 2.46 -2.83 0.00", "C 2.53 -1.46 0.00", "C 2.53 1.46 0.00", "C 3.68 0.71 0.00", "C 1.22 3.55 0.00", "C 2.46 2.83 0.00", "C 1.23 4.97 0.00", "C 3.68 -0.71 0.00", "C -3.69 -3.55 0.00", "C -4.92 -1.42 0.00", "C -4.92 1.42 0.00", "C -3.68 0.71 0.00", "C -2.46 -2.83 0.00", "C -1.22 -3.55 0.00", "C -3.68 -0.71 0.00", "C -2.53 -1.46 0.00", "C -2.53 1.46 0.00", "C -3.69 3.55 0.00", "C -2.46 2.83 0.00", "C 0.00 -2.92 0.00", "C 1.22 -3.55 0.00"], "landing_from_above": ["Sr -0.02 0.01 0.00", "C -1.23 3.54 -0.01", "C 0.00 2.93 -0.01", "C -1.23 4.97 -0.01", "C 2.45 -2.83 0.01", "C 2.52 -1.45 0.00", "C 2.41 1.39 -0.01", "C 3.66 0.73 -0.01", "C 1.24 3.54 -0.02", "C 2.47 2.80 -0.02", "C 1.23 4.97 -0.01", "C 3.68 -0.70 0.00", "C -3.69 -3.55 0.01", "C -4.92 -1.42 0.01", "C -4.90 1.42 0.01", "C -3.65 0.73 0.01", "C -2.45 -2.84 0.02", "C -1.19 -3.53 0.01", "C -3.68 -0.70 0.01", "C -2.54 -1.47 0.02", "C -2.41 1.39 0.00", "C -3.68 3.54 0.00", "C -2.46 2.80 0.00", "C 0.00 -2.78 0.01", "C 1.19 -3.53 0.01"]}, "run_times": ["relaxation with r²SCAN+rVV10 in our DFT code (2 atoms): 4 s on 8 vCPUs (AMD EPYC).", "starting structures, relaxed by the learned potential PET-MAD-S 1.6 (66 atoms): 50 s on 4 vCPUs (AMD EPYC).", "r²SCAN+rVV10 relaxations in our DFT code, with searches for lower electronic states, 22 runs (66 to 67 atoms): 112 to 911 s each on 16 vCPUs (AMD EPYC, Intel Xeon).", "a search for resting places and paths, by the learned potential PET-MAD-S 1.6 (67 atoms): 106 s on 8 vCPUs (Intel Xeon).", "single points in our DFT code, with searches for lower electronic states, by r²SCAN+rVV10, rev-vdW-DF2, RPBE, 3 runs (1 to 67 atoms): 44 to 1,177 s each on 16 vCPUs (AMD EPYC, Intel Xeon).", "HSE06+rVV10 single point in our DFT code, started from r²SCAN+rVV10's, with searches for lower electronic states (67 atoms): 34 s on one H100.", "HSE06+rVV10 single point in our DFT code, started from r²SCAN+rVV10's, with searches for lower electronic states, 2 runs (1 to 66 atoms): 22 to 26 s each on one H200.", "r²SCAN+rVV10 relaxation of the solid metal in our DFT code (1 atoms): 102 s on 8 vCPUs (AMD EPYC)."]}